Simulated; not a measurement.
{"material": "amorphous La₄₆Nb₄₀Al₁₄ oxide", "family": "amorphous high-κ oxides", "design": {"base": "La", "second": "Nb", "second_percent": 40, "third": "Al", "third_percent": 14, "fourth": null, "fourth_percent": 0, "nitrogen": 0}, "nominal_atomic_percent": {"Al": 4.83, "La": 15.86, "Nb": 13.79, "O": 65.52}, "method": "One cell of this glass, which learned potentials quenched from the melt and DFT then relaxed. One cell's values scatter about the glass's. Springs kept the hot anions from pairing. So fast a quench leaves more disorder than a real glass has, and the composition may really crystallise or unmix. VASP then calculated the cells in r²SCAN+rVV10 at one k-point, without spin. A cell counts as relaxed if no force is over 0.15 eV/Å. A learned potential proposes how the ions follow a strain or a field, and directions in which it slides are pinned. That can leave one cell's modulus a fifth too high. The moduli are Voigt's averages, an upper bound. Neighbours are counted within 1.32 times the cation's usual distance to its three nearest anions, and their means are over the cations. The mean bond length averages each kind of bond's median. The formation energy is from the elements' crystals and molecules, whose runs had their own cutoff and k-meshes, with no correction. The electrons' responses are plain r²SCAN's. The spectrum is of independent electrons on a finer mesh, with the empty bands raised by HSE06's shift. Tauc's line is fitted where α is 30,000 to 200,000 per cm, and no gap is given where it ends well below the cells' lowest transitions. The index is at 633 nm, from ε∞ in a finite field, with that spectrum's dispersion.", "check_against_measurements": {"summary": "Against measurements on dense films and bulk glasses of oxides and oxynitrides, this method's mean error, and its root-mean-square error in a change, were: density 1% low and 5% (45 cases); Young's modulus 18% low and 21% (29 cases); index 1% high and 3% (34 cases); dielectric constant κ 3% low and 37% (76 cases); Tauc gap 13% low and 23% (31 cases, and 1 with no value). Over amorphous materials of all sorts, they were 1% high and 2% for 50 bond lengths, and 1% high and 13% for 53 coordination numbers. No formation energy or thermal conductivity was compared.", "properties": {"density": {"bar": "met", "least_change_taken_as_resolved": "12%"}, "Young's modulus": {"bar": "missed, with an error in a change of 21% (23% among films), against a bar of 11% and 64% for predicting no change", "least_change_taken_as_resolved": "26%"}, "refractive index": {"bar": "missed, with an error in a change of 4.1% among films, against a bar of 3.5% and 19% for predicting no change", "least_change_taken_as_resolved": "7%"}, "dielectric constant κ": {"bar": "missed, with an error in a change of 37% (45% among films), against a bar of 15% and 90% for predicting no change", "least_change_taken_as_resolved": "57%"}, "Tauc gap": {"bar": "missed, with an error in a change of 23%, against a bar of 9% and 39% for predicting no change", "least_change_taken_as_resolved": "26%"}, "mean bond length": {"bar": "missed, with an error in a change of 2.7% among films, against a bar of 2% and 22% for predicting no change", "least_change_taken_as_resolved": "4%"}, "mean coordination number": {"bar": "missed, with an error in a change of 13% (15% among films), against a bar of 10% and 69% for predicting no change", "least_change_taken_as_resolved": "17%"}}}, "known_limit": "In the comparison with measurements, five of nine films with much La or Zr had a calculated κ of 1.6 to 1.8 times the measured one, though two of LaLuO₃ had a third too little. So a rise in κ that comes from adding either may not be real.", "atoms_in_the_cell": {"Al": 5, "La": 15, "Nb": 14, "O": 65}, "density_g_per_cm3": 5.229, "youngs_modulus_gpa": 88.31, "mean_coordination": 6.265, "mean_bond_length_angstrom": 2.239, "formation_energy_ev_per_atom": -3.342, "static_dielectric_constant": 18.26, "refractive_index": 2.043, "tauc_gap_ev": 4.427, "bulk_modulus_gpa": 85.287, "shear_modulus_gpa": 33.264, "electronic_dielectric_constant": 4.017, "hse06_gap_between_levels_at_gamma_ev": 3.953, "failures": [], "structure_from_the_learned_potential": {"cubic_cell_side_angstrom": 11.329, "positions_angstrom": {"Al": [[2.141, 1.27, 0.211], [1.871, 8.385, 7.454], [9.403, 1.762, 3.736], [11.226, 3.34, 5.943], [4.224, 3.586, 10.14]], "La": [[4.51, 10.931, 9.648], [1.675, 4.598, 0.69], [10.508, 10.356, 9.575], [1.426, 0.89, 3.744], [5.48, 8.21, 6.569], [7.783, 7.398, 2.757], [2.486, 9.24, 1.277], [9.93, 4.716, 8.936], [8.174, 10.515, 5.487], [3.333, 3.029, 6.51], [2.387, 6.5, 4.773], [7.256, 0.096, 1.48], [10.293, 2.055, 0.529], [6.721, 8.301, 10.187], [5.335, 3.671, 3.702]], "Nb": [[7.573, 2.704, 6.407], [10.252, 9.918, 2.744], [6.158, 5.116, 8.638], [4.647, 0.31, 4.459], [0.611, 2.18, 8.91], [3.34, 6.951, 9.994], [7.808, 1.823, 9.422], [10.383, 8.279, 6.574], [4.52, 6.485, 2.0], [1.85, 0.061, 6.988], [10.911, 4.881, 3.429], [8.284, 5.786, 5.726], [10.352, 7.555, 0.176], [7.382, 4.878, 0.309]], "O": [[0.437, 3.692, 7.675], [3.863, 4.815, 5.24], [7.324, 4.282, 5.078], [9.569, 6.528, 7.018], [9.426, 3.897, 6.424], [5.815, 2.461, 6.01], [0.778, 10.015, 2.698], [5.956, 1.033, 3.324], [8.105, 9.759, 3.055], [7.608, 5.861, 9.664], [6.903, 4.3, 1.932], [6.168, 10.186, 11.29], [8.326, 1.57, 5.096], [0.127, 0.507, 7.929], [8.686, 1.864, 2.192], [3.49, 10.753, 3.391], [1.255, 1.912, 1.598], [2.553, 10.02, 8.098], [3.085, 11.147, 0.209], [6.055, 1.648, 9.944], [5.821, 10.29, 5.311], [1.995, 7.267, 8.844], [3.144, 5.005, 10.147], [9.07, 9.444, 7.364], [0.928, 5.961, 2.783], [7.77, 1.108, 7.634], [10.023, 8.962, 4.875], [3.246, 2.548, 11.086], [3.789, 4.782, 2.105], [9.335, 5.833, 3.993], [7.515, 3.605, 8.231], [0.64, 4.752, 5.089], [1.242, 10.496, 5.574], [8.549, 0.538, 10.542], [5.736, 4.414, 10.643], [3.317, 7.935, 6.46], [9.885, 2.309, 9.098], [4.751, 3.796, 8.424], [6.72, 5.924, 7.019], [2.82, 6.855, 0.543], [0.434, 3.46, 10.35], [9.18, 8.436, 10.364], [5.696, 6.295, 3.421], [11.076, 6.042, 10.755], [0.184, 9.0, 7.985], [10.065, 8.033, 2.075], [1.154, 1.974, 5.856], [0.8, 7.514, 6.195], [9.864, 10.805, 1.208], [5.897, 9.444, 8.392], [8.376, 3.445, 10.855], [3.523, 7.779, 2.9], [4.015, 8.659, 10.459], [10.197, 0.191, 3.906], [0.685, 0.843, 10.51], [0.376, 8.809, 11.239], [10.74, 4.096, 1.766], [2.402, 1.711, 8.432], [10.624, 2.93, 4.174], [8.625, 6.261, 0.791], [3.631, 2.047, 4.218], [5.971, 6.872, 0.785], [3.613, 0.54, 6.268], [7.636, 7.446, 5.181], [5.034, 6.672, 8.944]]}}, "structure_relaxed_by_dft": {"cubic_cell_side_angstrom": 11.313, "positions_angstrom": {"Al": [[2.138, 1.268, 0.216], [1.854, 8.368, 7.432], [9.39, 1.771, 3.731], [11.213, 3.339, 5.932], [4.21, 3.589, 10.13]], "La": [[4.496, 10.921, 9.619], [1.673, 4.593, 0.705], [10.516, 10.326, 9.595], [1.423, 0.902, 3.738], [5.457, 8.19, 6.56], [7.765, 7.396, 2.76], [2.507, 9.217, 1.271], [9.93, 4.717, 8.928], [8.146, 10.507, 5.483], [3.314, 3.024, 6.512], [2.388, 6.487, 4.753], [7.245, 0.107, 1.473], [10.281, 2.05, 0.533], [6.713, 8.287, 10.168], [5.327, 3.678, 3.72]], "Nb": [[7.57, 2.699, 6.392], [10.247, 9.909, 2.749], [6.152, 5.095, 8.625], [4.634, 0.319, 4.454], [0.603, 2.174, 8.889], [3.338, 6.942, 9.961], [7.807, 1.817, 9.411], [10.356, 8.271, 6.547], [4.515, 6.461, 1.994], [1.847, 0.046, 6.98], [10.889, 4.883, 3.424], [8.266, 5.799, 5.727], [10.34, 7.535, 0.189], [7.376, 4.874, 0.311]], "O": [[0.467, 3.693, 7.656], [3.856, 4.822, 5.255], [7.32, 4.272, 5.083], [9.551, 6.512, 7.024], [9.423, 3.871, 6.424], [5.796, 2.448, 6.001], [0.788, 10.003, 2.682], [5.931, 1.053, 3.306], [8.084, 9.747, 3.037], [7.595, 5.851, 9.661], [6.869, 4.282, 1.917], [6.169, 10.166, 11.268], [8.305, 1.559, 5.074], [0.124, 0.502, 7.926], [8.668, 1.877, 2.189], [3.483, 10.742, 3.378], [1.252, 1.91, 1.6], [2.547, 9.986, 8.09], [3.08, 11.13, 0.207], [6.057, 1.631, 9.943], [5.802, 10.279, 5.3], [1.987, 7.238, 8.812], [3.13, 5.001, 10.131], [9.065, 9.447, 7.345], [0.919, 5.973, 2.77], [7.766, 1.112, 7.615], [10.02, 8.978, 4.844], [3.232, 2.553, 11.079], [3.767, 4.764, 2.135], [9.301, 5.822, 3.997], [7.49, 3.6, 8.22], [0.658, 4.74, 5.07], [1.256, 10.461, 5.56], [8.569, 0.524, 10.502], [5.724, 4.416, 10.618], [3.3, 7.919, 6.44], [9.875, 2.309, 9.063], [4.728, 3.79, 8.416], [6.715, 5.916, 7.008], [2.854, 6.835, 0.556], [0.438, 3.45, 10.332], [9.163, 8.421, 10.366], [5.695, 6.278, 3.427], [11.057, 6.019, 10.745], [0.177, 8.99, 7.957], [10.055, 8.02, 2.082], [1.133, 1.953, 5.864], [0.787, 7.511, 6.164], [9.856, 10.799, 1.202], [5.881, 9.435, 8.376], [8.354, 3.425, 10.833], [3.546, 7.777, 2.905], [3.992, 8.654, 10.436], [10.203, 0.212, 3.887], [0.689, 0.842, 10.497], [0.393, 8.777, 11.225], [10.733, 4.079, 1.77], [2.408, 1.684, 8.428], [10.61, 2.936, 4.171], [8.623, 6.246, 0.802], [3.6, 2.049, 4.231], [5.973, 6.846, 0.777], [3.608, 0.535, 6.273], [7.626, 7.471, 5.189], [5.021, 6.667, 8.907]]}}, "run_times": ["melt and quench on the learned potential PET-MAD-S 1.6 (with VASP's single points, to correct its pressure), 6 runs (98 to 99 atoms): 4,932 to 5,640 s each on 4 vCPUs (Intel Xeon).", "r²SCAN+rVV10 relaxation in VASP, 6 runs (98 to 99 atoms): 513 to 909 s each on 16 vCPUs (AMD EPYC, Intel Xeon).", "r²SCAN response to a field in VASP, 4 runs (98 to 99 atoms): 1,427 to 2,957 s each on 16 vCPUs (AMD EPYC, Intel Xeon).", "r²SCAN+rVV10 force constants in VASP, 4 runs (98 to 99 atoms): 659 to 1,120 s each on 16 vCPUs (AMD EPYC, Intel Xeon).", "r²SCAN+rVV10 elastic constants in VASP, 6 runs (98 to 99 atoms): 807 to 1,818 s each on 16 vCPUs (AMD EPYC, Intel Xeon).", "HSE06 levels in VASP, 4 runs (98 to 99 atoms): 313 to 616 s each on 16 vCPUs (AMD EPYC).", "r²SCAN optical spectrum in VASP, 4 runs (98 to 99 atoms): 847 to 1,401 s each on 16 vCPUs (AMD EPYC, Intel Xeon)."]}